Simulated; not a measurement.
{"formula": "AgBr", "space_group": "Fm-3m", "property": "sound speeds, the Debye temperature, and rough estimates of the thermal conductivity", "method": {"name": "Christoffel's equation for sound, starting from the crystal as relaxed in BEEF-vdW", "program": "VASP 6.6.1", "run_in": "BEEF-vdW", "by_quantity": ["Debye temperature, longitudinal speed of sound, transverse speed of sound: BEEF-vdW, from the elastic constants"], "in_general": "The elastic constants, from strained cells in the ground state's own method, give the speeds and the Debye temperature. Cahill's model gives the conductivity of a glass, and Slack's formula a rough one for the crystal, with no scattering calculated and the anharmonicity guessed from Poisson's ratio. In our test on 51 measured crystals, with r²SCAN's elastic constants, Slack's was typically off by a factor of 2.6, either way. The ground state's own program gives the stresses. Our own scripts fit the elastic constants to them, and apply the published formulas."}, "structure": {"cell": {"a": 5.941}, "sites": [["Ag", "4a", 0, 0, 0], ["Br", "4b", 0.5, 0.5, 0.5]], "relaxed_in": "BEEF-vdW", "starting_structure": "a measured one from the Crystallography Open Database"}, "values": {"longitudinal_sound_speed_of_a_polycrystal_in_km/s": 2.73, "shear_sound_speed_of_a_polycrystal_in_km/s": 1.19, "Debye_mean_of_the_sound_speeds_in_km/s": 1.34, "highest_sound_speed_in_any_direction_in_km/s": 2.81, "lowest_sound_speed_in_any_direction_in_km/s": 1.11, "acoustic_impedance_of_a_polycrystal_in_MRayl": 16.3, "Debye_temperature_from_the_elastic_constants_in_K": 134, "least_lattice_thermal_conductivity_at_300_K_by_Cahill's_model_in_W/(m_K)": 0.32, "lattice_thermal_conductivity_at_300_K_by_Slack's_formula_in_W/(m_K)": 0.7}, "notes_on_the_results": {"notes": ["Sound, from the elastic constants by VASP's BEEF-vdW: in a polycrystal 2.73 km/s lengthwise and 1.19 in shear, from a bulk modulus of 33.3 GPa, a shear modulus of 8.4 GPa and a density of 5.95 g/cm³. Its acoustic impedance is 16.3 MRayl.", "The three waves' speeds in km/s are 2.81, 1.11 and 1.11 along a. Over all directions they range from 1.11 to 2.81.", "Debye temperature: 134 K, from a mean speed of 1.34 km/s, which is over the single crystal's directions and weights the slowest waves most.", "Cahill's model gives 0.32 W/(m K) at 300 K for the conductivity that its lattice would have as a glass, which is roughly the least that it could have.", "Slack's formula gives 0.69 W/(m K) at 300 K, for 2 atoms in the primitive cell and a Grüneisen parameter of 2.45, which is only guessed from Poisson's ratio, 0.38. No scattering of phonons was calculated."]}, "run_times": {"this_calculation": ["The learned potential PET-OMat, finite-difference Hessian to precondition DFT's relaxation, 2 runs (2 atoms): 1 s each on 4 vCPUs (AMD EPYC).", "VASP, BEEF-vdW relaxation in a fixed cell for the elastic constants, 2 runs (2 atoms, 1,024 k-points, 1 step): 32 to 65 s each on 16 vCPUs (Intel Xeon).", "Together these used 26 vCPU-minutes."]}}